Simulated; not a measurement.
{"formula": "Rb2HgAuI6", "space_group": "C2/m", "property": "magnetic ground state among collinear orders", "method": {"name": "r²SCAN+rVV10", "program": "dft", "known_error": "On insulators without a U in our tests, it told rightly whether a magnet has a net moment or is an antiferromagnet in 124 of 135, missed measured ordered moments by 0.4 μB on average, and gave an order to 9 of 22 that really have none. Its competing phases and elements may have used any of our builds. Put on one zero, their energies agreed within 0.13 meV per atom in nine of ten, but about one magnetic run in fifty ended in another state."}, "notes": ["The moments are spins alone, and a site's is that within a sphere whose radius is about 0.4 of its atom's shortest bond.", "A label such as I2 counts that element's sites, in the structure's order.", "The values with spin–orbit coupling rest on a further run, with no atom moved and the spins started along c. All the others leave it out."], "caution": "Some of these results are doubtful; see the notes after them.", "structure": {"cell": {"a": 13.155, "b": 7.94, "c": 9.018, "beta": 119.3}, "sites": [["Rb", "4i", 0.2191, 0, 0.7147], ["Hg", "2a", 0, 0, 0], ["Au", "2d", 0, 0.5, 0.5], ["I", "4i", 0.2319, 0, 0.134], ["I", "8j", 0.048, 0.2563, 0.3255]], "relaxed_in": "r²SCAN+rVV10", "starting_structure": "a calculated one from the Alexandria database"}, "values": {"magnetic_order": "antiferromagnetic", "kind_of_order_is_decided_in_this_method": true, "net_moment_μB_per_formula_unit": 0.0, "site_moments_μB": {"Au": [0.21, -0.21], "I2": [0.07, -0.07]}, "with_spin_orbit": {"sizes_of_spin_moments_μB": {"Au": 0.2}}, "without_it_on_the_same_k_points": {"sizes_of_spin_moments_μB": {"Au": 0.2}}, "list_of_orders": [{"order": "spins opposed in half of the Au–Au pairs at 7.67 Å and all at 9.07 Å", "energy_meV_per_magnetic_atom": -36}, {"order": "the ground state's order (spins opposed in half of the Au–Au pairs at 7.67 Å and none at 9.07 Å)", "energy_meV_per_magnetic_atom": -34}, {"order": "parallel spins (0.1 μB on Au)", "energy_meV_per_magnetic_atom": -19.0}, {"order": "no moments", "energy_meV_per_magnetic_atom": 0}]}, "ground_state": {"method": "r²SCAN+rVV10", "program": "dft", "energy_above_hull_meV_per_atom": 41}, "notes_on_the_results": {"notes": ["By their coarse meshes of k-points, the list's energies can be several meV off.", "Spins are opposed in half of the Au–Au pairs at 7.68 Å and in all at 7.94 Å. The spins form alternating (110) layers, 6.5 Å apart.", "This is the lowest state found from 12 collinear starts. The list's distances and energies, per Au, are from rougher runs with fewer k-points, on the structure relaxed from parallel spins. With the full k-points, and relaxed only where that promised a gain, this state lies 23 meV per Au below parallel spins. The order that is lowest in the list ends 3.8 meV per Au above this one.", "The ground state's band edges weren't searched for again with spin–orbit coupling, so its gap with that may be too wide.", "In r²SCAN+rVV10, a gap as narrow as this crystal's is often half the real one, or less."]}}